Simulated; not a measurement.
{"material": "amorphous Ge₄₃Si₂₀Se₃₇", "nominal_atomic_percent": {"Ge": 43.0, "Se": 37.0, "Si": 20.0}, "how_its_cells_were_made": "A learned potential (a NEP) cooled 6 melts of about 100 atoms (starting temperature 1200 K) at 0.7 K/ps, under 0.3 GPa, and another, PET-MAD, annealed them. VASP, in r²SCAN+rVV10 without spin, then relaxed each glass's atoms and volume at 0 K. The melts were cooled under a load, which was chosen to bring six trial glasses near their measured densities. So fast a quench leaves more disorder than a real glass has, and the composition may really crystallise or unmix.", "cell": "Number 1 of 6. One cell's values scatter about the glass's.", "atoms_in_the_cell": {"Ge": 43, "Se": 37, "Si": 20}, "structure": {"method": "A learned potential's quench, last relaxed in r²SCAN+rVV10 by our DFT code.", "cubic_cell_side_angstrom": 13.647, "positions_angstrom": {"Ge": [[0.77, 11.58, 2.46], [7.26, 7.64, 11.75], [3.91, 13.09, 3.72], [12.0, 8.7, 1.54], [9.82, 12.8, 12.44], [10.82, 10.29, 3.04], [13.63, 1.11, 3.38], [2.6, 11.18, 10.9], [4.44, 3.04, 3.74], [3.38, 1.35, 5.21], [2.0, 0.09, 2.27], [0.93, 1.44, 5.58], [0.3, 12.76, 6.72], [11.5, 9.0, 5.03], [9.86, 0.23, 2.8], [5.04, 7.66, 12.86], [5.3, 5.07, 4.9], [2.22, 7.87, 2.06], [8.89, 0.7, 0.46], [6.89, 4.32, 6.75], [3.92, 8.06, 6.3], [1.34, 11.12, 4.94], [11.14, 9.33, 13.0], [4.22, 11.91, 8.27], [7.85, 8.26, 4.22], [6.54, 8.32, 6.44], [8.8, 5.93, 4.07], [1.34, 9.36, 12.28], [9.83, 2.73, 8.97], [2.43, 3.98, 2.68], [4.12, 9.05, 2.98], [8.67, 9.35, 12.81], [3.74, 8.64, 9.03], [7.93, 12.61, 3.94], [5.58, 7.43, 4.09], [12.14, 12.56, 3.17], [0.72, 9.52, 1.07], [12.74, 9.03, 11.21], [3.03, 7.73, 11.32], [2.87, 5.73, 1.04], [5.27, 9.5, 0.87], [0.83, 7.13, 3.87], [5.4, 10.62, 6.35]], "Se": [[10.24, 0.09, 10.27], [0.4, 7.81, 7.3], [8.93, 5.41, 7.49], [8.83, 11.62, 7.56], [8.88, 5.72, 1.6], [1.43, 2.75, 8.98], [13.32, 1.83, 0.07], [8.32, 5.52, 11.47], [4.91, 10.45, 10.32], [13.31, 0.25, 10.58], [5.81, 4.5, 8.89], [12.14, 7.04, 10.06], [6.3, 2.21, 2.53], [10.32, 8.68, 7.07], [11.69, 11.67, 13.32], [13.09, 5.6, 13.08], [11.55, 1.7, 7.49], [0.13, 3.81, 5.89], [3.26, 1.31, 0.55], [2.32, 5.52, 10.84], [2.07, 10.48, 8.57], [5.18, 5.63, 0.46], [9.8, 2.7, 13.26], [6.64, 0.41, 9.46], [4.31, 1.5, 7.4], [8.03, 11.39, 11.5], [4.15, 11.53, 0.14], [11.63, 3.68, 10.36], [10.13, 2.59, 3.48], [7.83, 2.18, 6.17], [11.23, 6.48, 4.64], [6.72, 0.66, 13.02], [3.37, 5.43, 6.37], [3.37, 13.5, 10.85], [7.19, 8.13, 9.4], [11.79, 12.38, 5.55], [12.27, 10.58, 9.45]], "Si": [[8.41, 12.67, 9.47], [6.03, 13.58, 2.79], [1.62, 4.8, 12.88], [0.25, 2.99, 2.04], [12.86, 2.15, 9.28], [8.41, 10.34, 3.08], [12.42, 4.69, 1.47], [7.59, 5.86, 9.32], [12.17, 8.57, 8.37], [1.69, 2.39, 12.88], [0.26, 8.95, 5.32], [1.64, 1.32, 10.78], [1.65, 5.04, 4.74], [7.09, 12.33, 6.17], [12.44, 6.64, 2.7], [10.22, 3.84, 1.54], [3.72, 10.84, 4.6], [6.16, 12.53, 0.68], [6.43, 0.72, 7.17], [7.45, 10.5, 0.95]]}}, "density": {"method": "The volume that VASP's r²SCAN+rVV10 gave after the learned potential's quench.", "known_error": "It was about 4% under the measured density in 32 chalcogenide glasses and films.", "g_per_cm3": 4.32}, "thermal_conductivity": {"method": "Calculated by the harmonic theory of Allen and Feldman, in r²SCAN+rVV10 without spin, by our plane-wave PAW DFT code. That relaxed the cell's atoms again at its volume, to 0.003 eV/Å, and found its force constants by perturbation theory, at 300 eV and Γ. They were interpolated to 4×4×4 wavevectors. The long-ranged forces of the Born charges are left out in this cell, where the filled and empty levels at that k-point, which may be a defect's, lie within 0.5 eV, and the levels there are smeared by 0.05 eV. A mode's diffusivity sums its couplings to the others by the heat flux, and we gave that sum's delta function a Gaussian's standard deviation of 0.54 meV, which is four spacings of the lower half of the modes. The modes have Bose–Einstein statistics, and the structure is frozen at every temperature. Anharmonicity, the long free paths of sound waves, any electrons' heat and a film's interfaces are left out.", "known_error": "It usually reads low, and it failed its check on changes. For about 35 chalcogenide glasses and films at room temperature, it gave a median of about 0.75 of the measured value, and 0.6 to 1.15 for eight in ten. Most bulk selenides read about 0.7, as did Ge₂Sb₂Te₅, the best-measured film, while one laboratory's films and two Te-rich glasses mostly read high. It followed the changes among bulk Ge–Ga–Se glasses, but among like tellurides it did worse than assuming none. Other temperatures are unchecked, and many such glasses soften or crystallise below 600 K.", "at_300_k_w_per_m_k": 0.227, "along_x_y_and_z_at_300_k_w_per_m_k": [0.219, 0.233, 0.23], "by_temperature_w_per_m_k": {"100 K": 0.194, "150 K": 0.213, "200 K": 0.221, "250 K": 0.225, "300 K": 0.227, "400 K": 0.23, "500 K": 0.231, "600 K": 0.232}}, "run_times": ["r²SCAN+rVV10 relaxation, perturbation theory and Allen–Feldman sums in our DFT code (100 atoms): 1,336 s on 16 vCPUs (AMD EPYC)."]}